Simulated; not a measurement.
{"material": "amorphous As₂₉In₁₇Se₅₄", "family": "selector and phase-change alloys", "design": {"base": "Se", "second": "As", "second_percent": 29, "third": "In", "third_percent": 17, "fourth": null, "fourth_percent": 0}, "nominal_atomic_percent": {"As": 29.0, "In": 17.0, "Se": 54.0}, "method": "One cell of this glass, which learned potentials quenched from the melt and DFT then relaxed. One cell's values scatter about the glass's. The melts were cooled under a load, which was chosen to bring six trial glasses near their measured densities. So fast a quench leaves more disorder than a real glass has, and the composition may really crystallise or unmix. VASP then calculated the cells in r²SCAN+rVV10 at one k-point, without spin. A cell counts as relaxed if no force is over 0.15 eV/Å. A learned potential proposes how the ions follow a strain or a field, and directions in which it slides are pinned. That can leave one cell's modulus a fifth too high. The moduli are Voigt's averages, an upper bound. Neighbours are counted within 0.4 Å of the sum of their covalent radii but not across four-membered rings, and their means are over the atoms. The mean bond length averages each kind of bond's median. The formation energy is from the elements' crystals and molecules, whose runs had their own cutoff and k-meshes, with no correction. The electrons' responses are plain r²SCAN's. The spectrum is of independent electrons on a finer mesh, with the empty bands raised by HSE06's shift. Tauc's line is fitted where α is 100,000 to 400,000 per cm. The index is at 1550 nm, from that spectrum alone. The index leaves out the defects' absorption, below the Tauc gap or under 0.25 eV in r²SCAN. A nearly gapless cell's index can be a fifth from the others'.", "check_against_measurements": {"summary": "Against measurements on chalcogenide films and glasses, this method's mean error, and its root-mean-square error in a change, were: density 3% low and 4% (32 cases, and 1 with no value); Young's modulus 14% low and 20% (32 cases); index 7% high and 11% (18 cases); dielectric constant κ 4% high and 24% (8 cases, and 2 with no value); Tauc gap 22% low and 29% (27 cases). Over amorphous materials of all sorts, they were 1% high and 2% for 50 bond lengths, and 1% high and 13% for 53 coordination numbers. Between like materials the Tauc gap did no better than predicting no change. There were too few cases to judge dielectric constant κ. No formation energy or thermal conductivity was compared.", "properties": {"density": {"bar": "met", "least_change_taken_as_resolved": "10%"}, "Young's modulus": {"bar": "missed, with an error in a change of 20%, against a bar of 13% and 44% for predicting no change", "least_change_taken_as_resolved": "22%"}, "refractive index": {"bar": "missed, with an error in a change of 11%, against a bar of 3.5% and 22% for predicting no change", "least_change_taken_as_resolved": "13%"}, "mean bond length": {"bar": "missed, with an error in a change of 2.7% among films, against a bar of 2% and 22% for predicting no change", "least_change_taken_as_resolved": "4%"}, "mean coordination number": {"bar": "missed, with an error in a change of 13% (15% among films), against a bar of 10% and 69% for predicting no change", "least_change_taken_as_resolved": "17%"}}, "failed": {"Tauc gap, between like materials": "an error in a change of 29%, against a bar of 9% and 24% for predicting no change"}}, "atoms_in_the_cell": {"As": 29, "In": 17, "Se": 54}, "density_g_per_cm3": 4.988, "youngs_modulus_gpa": 21.583, "mean_coordination": 2.96, "mean_bond_length_angstrom": 2.575, "formation_energy_ev_per_atom": -0.244, "bulk_modulus_gpa": 18.005, "shear_modulus_gpa": 8.3, "failures": [], "structure_from_the_learned_potential": {"cubic_cell_side_angstrom": 13.974, "positions_angstrom": {"As": [[8.393, 2.895, 4.68], [4.511, 9.442, 13.2], [11.502, 3.028, 6.406], [6.788, 11.176, 10.803], [4.472, 2.389, 0.508], [0.064, 7.66, 1.038], [3.654, 13.864, 3.111], [12.495, 12.96, 6.985], [5.718, 12.711, 6.531], [4.083, 5.096, 6.938], [1.788, 12.606, 6.384], [4.21, 11.916, 4.553], [7.637, 11.57, 0.573], [10.734, 5.339, 6.078], [7.758, 6.94, 4.613], [8.788, 11.184, 12.305], [12.099, 12.544, 13.126], [4.77, 2.703, 4.029], [4.629, 11.661, 11.968], [0.441, 0.485, 7.261], [6.868, 2.724, 2.693], [8.361, 13.899, 0.61], [12.173, 9.192, 8.872], [7.374, 7.759, 2.28], [0.758, 10.582, 7.373], [0.526, 12.397, 4.252], [7.461, 0.327, 2.909], [9.621, 4.577, 9.611], [2.071, 7.329, 8.328]], "In": [[4.07, 3.578, 10.746], [11.636, 8.682, 12.607], [2.369, 6.993, 12.041], [7.559, 10.396, 4.048], [9.938, 12.465, 9.624], [10.752, 8.351, 2.418], [0.827, 0.7, 1.19], [1.232, 10.82, 11.344], [0.828, 4.38, 6.298], [7.675, 2.675, 12.446], [0.888, 3.904, 13.094], [4.113, 7.625, 3.55], [8.783, 8.088, 10.078], [0.723, 7.915, 4.591], [11.58, 2.384, 0.144], [6.177, 2.129, 8.569], [12.485, 1.43, 9.962]], "Se": [[5.488, 11.193, 2.648], [0.878, 8.232, 10.229], [0.632, 0.023, 9.587], [8.955, 8.857, 12.683], [12.461, 10.574, 10.887], [2.534, 1.786, 13.159], [2.849, 3.079, 7.167], [5.632, 4.75, 8.842], [5.928, 8.425, 5.368], [12.862, 6.708, 2.992], [12.294, 13.333, 4.634], [3.366, 11.439, 9.999], [1.548, 0.778, 3.931], [4.495, 1.137, 10.189], [0.022, 6.746, 7.168], [0.371, 13.093, 12.611], [3.402, 3.677, 2.226], [9.584, 8.551, 4.866], [5.462, 4.145, 12.999], [1.8, 4.732, 10.642], [7.377, 13.041, 9.538], [8.721, 5.325, 7.456], [11.283, 7.25, 9.95], [5.689, 4.637, 5.167], [13.703, 3.171, 1.453], [12.403, 9.832, 0.947], [7.897, 11.945, 6.05], [6.644, 9.376, 9.295], [10.754, 0.336, 7.929], [9.603, 1.036, 3.736], [10.783, 0.064, 11.63], [2.649, 12.732, 1.287], [2.278, 9.318, 3.027], [2.761, 9.266, 7.062], [12.531, 3.28, 11.863], [6.328, 1.089, 6.221], [2.335, 5.818, 4.422], [12.075, 13.909, 1.152], [13.313, 9.983, 5.526], [2.122, 9.633, 13.513], [6.639, 0.359, 13.019], [12.744, 6.5, 13.327], [13.129, 3.314, 4.686], [9.169, 6.689, 1.171], [10.032, 10.177, 8.345], [9.818, 4.732, 3.914], [8.554, 2.331, 9.932], [9.228, 3.292, 0.438], [4.782, 7.735, 11.576], [8.084, 5.698, 11.013], [12.756, 3.584, 8.358], [2.07, 5.911, 0.399], [9.36, 11.004, 2.126], [5.499, 6.491, 1.662]]}}, "structure_relaxed_by_dft": {"cubic_cell_side_angstrom": 14.082, "positions_angstrom": {"As": [[8.409, 2.909, 4.745], [4.524, 9.538, 13.219], [11.582, 3.044, 6.474], [6.812, 11.263, 10.891], [4.505, 2.413, 0.412], [0.004, 7.763, 1.045], [3.749, 14.012, 3.291], [12.662, 13.074, 7.156], [5.705, 12.806, 6.631], [4.129, 5.148, 6.96], [1.77, 12.692, 6.385], [4.248, 11.958, 4.646], [7.736, 11.658, 0.586], [10.824, 5.366, 6.145], [7.692, 7.03, 4.588], [8.821, 11.242, 12.407], [12.313, 12.663, 13.244], [4.844, 2.756, 3.95], [4.612, 11.806, 11.972], [0.493, 0.526, 7.318], [6.987, 2.711, 2.692], [8.499, 13.991, 0.595], [12.236, 9.288, 8.964], [7.336, 7.825, 2.222], [0.741, 10.689, 7.477], [0.416, 12.398, 4.307], [7.58, 0.302, 2.896], [9.682, 4.615, 9.649], [2.019, 7.379, 8.408]], "In": [[4.08, 3.582, 10.753], [11.632, 8.707, 12.667], [2.347, 7.043, 12.128], [7.693, 10.528, 4.175], [10.073, 12.521, 9.839], [10.769, 8.413, 2.454], [0.977, 0.776, 1.26], [1.242, 10.871, 11.388], [0.764, 4.386, 6.41], [7.782, 2.722, 12.505], [0.903, 3.923, 13.129], [4.062, 7.668, 3.597], [8.814, 8.177, 10.159], [0.728, 7.97, 4.638], [11.756, 2.367, 0.166], [6.237, 2.098, 8.626], [12.645, 1.39, 10.08]], "Se": [[5.595, 11.272, 2.784], [0.801, 8.275, 10.287], [0.685, 14.045, 9.637], [8.935, 8.898, 12.783], [12.501, 10.665, 11.0], [2.567, 1.802, 13.19], [2.883, 3.146, 7.186], [5.691, 4.732, 8.853], [5.928, 8.489, 5.399], [12.908, 6.815, 3.023], [12.353, 13.388, 4.788], [3.391, 11.445, 9.999], [1.59, 0.767, 4.004], [4.548, 1.117, 10.269], [14.062, 6.812, 7.199], [0.482, 13.154, 12.714], [3.497, 3.771, 2.176], [9.572, 8.598, 4.915], [5.511, 4.151, 13.01], [1.816, 4.791, 10.672], [7.501, 13.174, 9.73], [8.783, 5.356, 7.497], [11.326, 7.325, 10.025], [5.736, 4.703, 5.124], [13.912, 3.211, 1.446], [12.458, 9.831, 0.929], [7.923, 12.125, 6.167], [6.699, 9.508, 9.326], [10.88, 0.301, 8.114], [9.681, 1.07, 3.783], [10.923, 0.057, 11.832], [2.878, 12.965, 1.333], [2.282, 9.445, 3.109], [2.714, 9.328, 7.145], [12.625, 3.281, 11.951], [6.164, 1.075, 6.234], [2.325, 5.852, 4.467], [12.345, 14.014, 1.173], [13.441, 10.105, 5.569], [2.152, 9.711, 13.584], [6.784, 0.37, 13.118], [12.893, 6.589, 13.374], [13.189, 3.336, 4.739], [9.158, 6.729, 1.209], [10.106, 10.29, 8.405], [9.836, 4.757, 4.012], [8.654, 2.348, 9.971], [9.364, 3.286, 0.431], [4.725, 7.854, 11.543], [8.155, 5.746, 11.077], [12.901, 3.557, 8.414], [2.076, 5.905, 0.353], [9.463, 11.077, 2.159], [5.458, 6.572, 1.628]]}}, "run_times": ["melt and quench on a learned NEP in LAMMPS, and an anneal on PET-MAD-S 1.6, 6 runs (100 atoms): 1,043 to 1,304 s each on 4 vCPUs (AMD EPYC).", "r²SCAN+rVV10 relaxation in VASP, 6 runs (100 atoms): 323 to 2,060 s each on 16 vCPUs (AMD EPYC, Intel Xeon).", "r²SCAN response to a field in VASP, 3 runs (100 atoms): 1,133 to 4,240 s each on 16 vCPUs (AMD EPYC, Intel Xeon).", "r²SCAN+rVV10 force constants in VASP, 3 runs (100 atoms): 415 to 571 s each on 16 vCPUs (AMD EPYC, Intel Xeon).", "r²SCAN+rVV10 elastic constants in VASP, 6 runs (100 atoms): 653 to 1,038 s each on 16 vCPUs (AMD EPYC, Intel Xeon).", "HSE06 levels in VASP, 4 runs (100 atoms): 228 to 332 s each on 16 vCPUs (AMD EPYC, Intel Xeon).", "r²SCAN optical spectrum in VASP, 4 runs (100 atoms): 419 to 739 s each on 16 vCPUs (AMD EPYC, Intel Xeon).", "r²SCAN response to a field in VASP, with no result: 83 s on 16 vCPUs (Intel Xeon)."]}